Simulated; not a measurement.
{"formula": "MgCu2Si2", "space_group": "I4/mmm", "property": "optical response and colour of a metal", "method": {"name": "r²SCAN", "program": "dft", "known_error": "In our tests on 21 metals, its reflectance near 633 nm missed the measured one by 4 percentage points in the median, but by 19 to 28 in copper, TiN and AuAl₂, and in an earlier test by 38 in VN."}, "notes": ["The spectrum is that of independent particles, without local fields or spin–orbit coupling. The free electrons' damping isn't calculated, but taken as 0.1 eV. The transitions between bands are smeared by 0.1 eV, and their lifetimes, which would smooth peaks and dips, are left out.", "A reflectance is a flat surface's at normal incidence, and the colour is that of its mirror reflection in daylight. They and ε are means over polarisations. The film is free-standing and has that mean ε, and the sunlight is AM1.5G. The sphere is far smaller than the wavelength, and a value for a range is a mean over photon energy. The dip is the lowest clear local minimum from 390 to 750 nm, and its place is only rough.", "r²SCAN puts the filled d bands of Cu too high, so any transitions from them begin too low, in a true metal by some tenths of an eV.", "The lowest plasmon is taken as the first energy at which ε₁ rises through zero with an ε₂ under 2, or under 5 if that zero is sharp. The strongest peak of energy loss can lie far higher. Over 8 eV ε₁ often grazes zero, so the plasmon can be many eV wide, and another zero could have counted. Its energy hasn't been tested against measurement."], "structure": {"cell": {"a": 3.847, "c": 10.055}, "sites": [["Mg", "2a", 0, 0, 0], ["Cu", "4d", 0, 0.5, 0.25], ["Si", "4e", 0, 0, 0.3863]], "relaxed_in": "r²SCAN", "starting_structure": "a calculated one from the Alexandria database"}, "values": {"unscreened_plasma_energy_of_free_electrons_eV": 6.45, "least_unscreened_plasma_energy_over_polarisations_eV": 6.32, "polarisation_of_plasmon_and_onset": "none, as they are those of the mean ε", "lowest_plasmon_eV": 16.85, "interband_onset_eV": null, "reflectance_percent": {"450 nm": 41, "550 nm": 50, "633 nm": 40, "650 nm": 38}, "permittivity_at_633_nm": {"ε1": 5.4, "ε2": 12}, "dip_in_reflectance": {"wavelength_nm": 660, "reflectance_percent": 37}, "interband_ε2": {"0.5 eV": 28, "0.75 eV": 20, "1 eV": 20, "1.25 eV": 13, "1.5 eV": 9.6, "2 eV": 13, "3 eV": 14, "5 eV": 7.5}, "colour_CIELAB": {"L*": 74, "a*": -6, "b*": 6, "C*": 8}, "sunlight_absorbed_by_an_opaque_piece_percent": 40, "daylight_through_a_10_nm_film_percent": 28, "width_of_hyperbolic_range_eV": 0.0, "absorption_of_a_small_sphere_in_water_um2_per_um3": {"400 to 700 nm": 15, "700 to 1350 nm": 8.9}, "mean_interband_ε2_from_800_to_2500_nm": 17}, "ground_state": {"method": "r²SCAN", "program": "dft", "energy_above_hull_meV_per_atom": 80, "magnetic_order": "none"}, "notes_on_the_results": {"notes": ["The free electrons' plasma energy is 6.45 eV (6.3 across c and 6.7 along c). The mean ε₁ first rises through zero at 1.79 eV, but with an ε₂ of 8.9 that is too damped to count as a plasmon. The lowest zero that is sharp, or has little loss, is the plasmon at 16.85 eV.", "Up to 8 eV, the mean ε₂ of the transitions between bands has local peaks of 18 at 2.2 eV and 19 at 3.4 eV. It is already over 1 at 0.3 eV, the lowest energy that is looked at, so no onset is given. A clear window, in which it stays under 1 just above the plasmon, is looked for only where the plasmon lies under 5 eV.", "At 633 nm, depending on the polarisation, it reflects 38% across c and 44% along c, a contrast of 5 points by the unrounded values.", "Between 0.5 and 5 eV, a small sphere of it in water absorbs with its most prominent peak at 1.73 eV, where its cross-section for each volume is 20 μm² per μm³ and ε is −2.0 + 8.6i. By 5 eV that cross-section has risen further, to 66. The sphere's plasmon needs ε₁ near −3.5 and a small ε₂.", "From 2.26 eV to 3.66 eV, ε₁ is negative for one polarisation and positive for another. But to count as hyperbolic it has to be larger in size than ε₂ in both, and no such range is 0.05 eV wide. Within that stretch it comes nearest at 3.34 eV, where ε is 4.7 + 20i across c and −4.1 + 18i along c."]}, "run_times": {"this_property": ["r²SCAN single point with independent-particle optics (5 atoms, 864 k-points, 53 bands, k·p interpolation between the k-points): 38 s on 4 vCPUs (Intel Xeon)."]}}